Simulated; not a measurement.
{"formula": "Ge4Se3S", "space_group": "P-1", "property": "point defect", "of": {"defect": "Se on Ge's site", "site": ["Ge", "2i", 0.2415, 0.6162, 0.6207]}, "method": {"name": "HSE06 supercell at one k-point, with the atoms relaxed from where r²SCAN+rVV10 left them after a search in PBEsol, and corrected for its size, with r²SCAN+rVV10's changes of energy in a larger supercell of 144 atoms", "program": "VASP 6.6.1, with our DFT code for the band gap and the permittivities, and pydefect 0.10.1 for the correction", "known_error": "This sort of defect wasn't checked systematically, but donors' levels deeper than 0.1 eV were 0.3 eV from measured ones on average, and anion vacancies' 0.5 eV; those tests had no larger supercell and no relaxation in the hybrid."}, "notes": ["Only the nearest neighbours are listed, so longer bonds may be left out. An element's sites are numbered in the order in which the structure lists them.", "The remaining notes are on the crystal's structure and ground state.", "The gap in r²SCAN+rVV10 is typically 20 to 30% too narrow, by our tests."], "structure": {"cell": {"a": 5.877, "b": 5.877, "c": 11.481, "alpha": 101.78, "beta": 102.24, "gamma": 100.62}, "sites": [["Ge", "2i", 0.1279, 0.2457, 0.1247], ["Ge", "2i", 0.2415, 0.6162, 0.6207], ["Ge", "2i", 0.244, 0.8698, 0.3799], ["Ge", "2i", 0.3624, 0.255, 0.8678], ["Se", "2i", 0.2074, 0.6968, 0.1511], ["Se", "2i", 0.2975, 0.8065, 0.8499], ["Se", "2i", 0.3034, 0.2988, 0.3547], ["S", "2i", 0.1889, 0.2113, 0.6501]], "relaxed_in": "r²SCAN+rVV10", "starting_structure": "an ordered model of a disordered alloy, made by putting other elements into a structure from the Materials Project or the Crystallography Open Database and relaxing it with the learned potential PET-OMat"}, "values": {"host_band_gap_eV": 1.46, "stable_charges": [0, -2], "transition_levels": [{"charges": "0/-2", "above_valence_band_eV": 0.73, "below_conduction_band_eV": 0.74}]}, "ground_state": {"method": "r²SCAN+rVV10", "program": "our DFT code", "energy_above_hull_meV_per_atom": 31, "magnetic_order": "none"}, "notes_on_the_results": {"notes": ["Charges from +2 to −2 were calculated, in a supercell of 64 atoms whose images lie 11.8 Å apart. There, at one mean-value k-point, away from Γ, VASP relaxed 62 defect structures with PBEsol, and then, with r²SCAN+rVV10, the best at each charge that the defect held. A relaxation stops, often at its first step in the second functional, once it is predicted to gain under 4 meV more in the first or 8 meV in the second, and that gain is counted. One that runs out of steps may have up to 50 meV left. The size correction (after Kumagai and Oba) uses a static permittivity of 17 to 22 by axis. Each of three sites of Ge had its own search through the charges. The numbers here are for the site Ge2, on which the defect costs least in r²SCAN+rVV10, to within 0.05 eV, at a charge of 0. Of the four sites that Ge has, only three were calculated.", "VASP then relaxed the perfect cell and five of the defect's structures in HSE06, on the same lattice but without dispersion forces. The perfect cell's atoms moved by up to 0.01 Å, which gained 0.02 eV, and the defect's structures were given the same moves beforehand. The valence-band top is the perfect cell's highest level, moved by r²SCAN's step from its k-point to the true top. The gap of 1.46 eV is HSE06's by our DFT code on r²SCAN's structure, plus the 0.01 eV by which relaxing widened it at the cell's k-point.", "With r²SCAN+rVV10, VASP also relaxed the states that are stable or nearly so in a larger supercell, of 144 atoms whose images lie 15.6 Å apart, and corrected them likewise. That changed their energies by −0.05 eV at +2, +0.26 eV at +1, +0.24 eV at 0, +0.18 eV at −1 and +0.01 eV at −2. HSE06 wasn't run in that cell, and its energies at those charges are given the same changes.", "As the Fermi level rises through the gap, the defect's charge goes from 0 to −2. (0/−2) lies 0.73 eV above the valence-band top and 0.74 eV below the conduction-band bottom. It takes more than one electron at once (negative U), and there the charge −1 lies 0.15 eV higher. No positive state was found to be stable in the gap (though the crossing (+2/0) lies only 0.01 eV inside the valence band).", "Counting from the valence-band top, the study from r²SCAN+rVV10's energies, in HSE06's gap of 1.45 eV on r²SCAN's structure, has (0/−2) at 0.63 eV.", "At a charge of 0, it has 1 Se at 2.36 Å and 1 Ge at 2.40 Å, where Ge had 1 S at 2.44 Å and 2 Se at 2.56 Å, and lies 1.5 Å off the site. At a charge of −2, it has 1 Se at 2.31 Å and 2 Ge at 2.64 to 2.71 Å, where Ge had 1 S at 2.44 Å and 2 Se at 2.56 Å, and lies 1.4 Å off the site.", "At a charge of +2 it can rearrange, but the best such structure that was found misses being stable by 0.02 eV where it comes nearest: it has 1 S at 2.21 Å and 2 Se at 2.39 to 2.43 Å, where Ge had 1 S at 2.44 Å and 2 Se at 2.56 Å, and lies 0.4 Å off the site.", "The defect's own relaxation in HSE06 gained 0.04 eV at +2, 0.07 eV at +1, 0.14 eV at 0, 0.03 eV at −1 and 0.04 eV at −2.", "The following capture's numbers are only for information, and aren't settled, since one of its two states isn't counted as stable. At a charge of −1 the defect can capture a hole from the valence-band top, which frees 0.88 eV. The atoms then move, by 8.9 amu^½ Å in mass-weighted distance, and give 0.58 eV to phonons, so the emission peaks at 0.30 eV. Of that relaxation, 0.05 eV is the correction for the cell's size, mostly for the ions' polarisation beyond it. The motion and its forces are only those within the cell. By the forces that set off that motion, the phonons' mean energy is 13 meV, and so the Huang–Rhys factor is 44. That makes the band 0.21 eV wide at half its height in the cold, and 0.41 eV at 300 K. The two states' parabolas cross 0.04 eV up, which is the classical barrier to capture without light. Any error in HSE06's gap passes into these energies. This capture is at the level (0/−1), 0.88 eV above the valence-band top and 0.58 eV below the conduction-band bottom. That isn't among the levels above, since the state at a charge of −1 misses being stable by 0.15 eV where it comes nearest. In that state, with one unpaired electron and 68% of the atoms' spin on two Se and one Ge, it has 1 Se at 2.31 Å and 1 Ge at 2.62 Å, where Ge had 1 S at 2.44 Å and 2 Se at 2.56 Å, and lies 1.4 Å off the site.", "The levels on the other sites are only for information, and are from r²SCAN+rVV10's energies in the first supercell, counted from HSE06's valence-band top. On Ge1 it costs 0.08 eV more in mid-gap, and has (+2/0) at 0.03 eV; (0/−2) unsettled at 0.70 eV. On Ge3 it costs 0.01 eV more in mid-gap, and has (0/−2) at 0.74 eV. So a lower state on another site may have been missed."]}, "run_times": {"this_property": ["Our DFT code, r²SCAN single point (16 atoms, 32 k-points): 13 s on 4 vCPUs (AMD EPYC).", "Our DFT code, r²SCAN single point (16 atoms, 140 k-points): 18 s on 16 vCPUs (AMD EPYC).", "Our DFT code, r²SCAN single point with band energies, 3 runs (16 atoms): from 8 s (60 k-points, bands at 4 k-points) to 20 s (32 k-points, bands at 133 k-points) on 16 vCPUs (AMD EPYC), summing to 41 s.", "Our DFT code, r²SCAN single point with band energies (16 atoms, 32 k-points, bands at 15 k-points): 17 s on 4 vCPUs (AMD EPYC).", "Our DFT code, HSE06 single point with band energies (16 atoms, 60 k-points, bands at 9 k-points): 6.8 min on 32 vCPUs (AMD EPYC).", "Our DFT code, r²SCAN DFPT Γ-point phonons, permittivity and Born charges with their ground state (16 atoms, 84 k-points, 216-point k-mesh for the density and further k-points of its own for the field's response): 7.6 min on 16 vCPUs (AMD EPYC).", "pydefect, finite-size charge corrections, 74 runs: 2 to 7 s each on 4 vCPUs, summing to 3.5 min.", "Its runs, timed or not, include those on the perfect crystal, and the semilocal search for the defect's structures."]}}